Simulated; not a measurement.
{"formula": "RhPdCu", "space_group": "P4/nmm", "property": "plasma frequency and Fermi velocity", "method": {"name": "r²SCAN", "program": "The DFT code and BoltzTraP2 26.3.1", "known_error": "In our tests on 28 metals, its plasma frequencies missed the measured ones by 13% in the median and were mostly too high, most of all in the magnets Fe and FeSn, at 1.7 and 2.6 times the measured."}, "notes": ["BoltzTraP2 interpolated the bands from 598 irreducible k-points. The sums over the Fermi surface are at 300 K, without spin–orbit coupling. The plasma frequency is Drude's, unscreened. All electrons are taken to have one mean free path λ, which isn't calculated. Correlations that make electrons heavier are left out."], "values": {"plasma_frequency_eV": 5.21, "rms_fermi_velocity_1e5_m_per_s": 3.57, "resistivity_times_mean_free_path_1e-16_ohm_m2": 7.48, "lowest_plasma_frequency_eV": 4.52, "highest_plasma_frequency_eV": 5.52, "resistivity_times_mean_free_path_along_best_axis_1e-16_ohm_m2": 6.52, "resistivity_times_mean_free_path_along_worst_axis_1e-16_ohm_m2": 10.6}, "structure": {"origin_choice": 2, "cell": {"a": 2.711, "c": 10.984}, "sites": [["Rh", "2c", 0.25, 0.25, 0.0819], ["Pd", "2c", 0.25, 0.25, 0.4071], ["Cu", "2c", 0.25, 0.25, 0.7552]], "relaxed_in": "r²SCAN", "starting_structure": "a calculated one from the Alexandria database"}, "ground_state": {"method": "r²SCAN", "program": "dft", "energy_above_hull_meV_per_atom": 77, "magnetic_order": "none"}, "notes_on_the_results": {"notes": ["The plasma frequency is 5.52 eV in the ab plane and 4.52 along c, with a root mean square of 5.21. On their own k-mesh, these sums have 1.10 states per eV and atom at the Fermi level.", "The resistivity times λ is 6.52 × 10⁻¹⁶ Ω m² in the ab plane and 10.6 along c, with a harmonic mean of 7.48."]}, "run_times": {"this_property": ["r²SCAN single point with band energies, 4 runs (6 atoms, 600 k-points): from 19 s (bands at 98 k-points) to 51 s (bands at 320 k-points) on 4 vCPUs, summing to 2.1 min.", "r²SCAN single point with band energies (6 atoms, 600 k-points, bands at 598 k-points): 7 s on 16 vCPUs (AMD EPYC).", "BoltzTraP2, band interpolation and Boltzmann transport, 3 runs (6 atoms, 13 bands): from 9 s (98 irreducible k-points) to 18 s (598 irreducible k-points) on 4 vCPUs (AMD EPYC), summing to 41 s.", "Together these used 13 vCPU-minutes."]}}